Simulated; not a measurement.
{"series": "Permittivity and gap: perovskite SrTiO₃ with 1 M for Ti and 1 Ta for Ti in 4 formula units, in the lowest arrangement found, stress-free", "what_changes": "M", "about": "These values are gathered from the members' own records, and the series may have further members that aren't given here. A pair of members is compared in the methods that have both. The methods disagree on it if two put it in opposite orders, each by more than any stated margin, and it's otherwise too close to tell if one is within that margin. Signs are counted likewise. A percentage is null where the mean size is within the margin. Agreement between methods doesn't show that they're right.", "quantities": [{"quantity": "1000 over the mean static permittivity", "methods_and_checks": ["DFT in VASP at 0 K, in small ordered cells, from structures that the learned potential PET-MAD proposed. Each functional has its own relaxations. A ferroelectric cell's permittivity is that of one frozen domain. So a dopant or strain that makes it more polar can lower it here, and yet raise it at room temperature, by bringing the Curie point nearer. No such permittivity has a check against measurements. Of the checks against measurements that bear on such cells, r²SCAN+rVV10 passed 2 and missed 3, as the members' records say. It missed the check of changes with doping and alloying. A doped cell is one arrangement in one shape of cell, either of which can decide the sign of a change. Undoped SrTiO₃ is slightly ferroelectric here in r²SCAN+rVV10 and PBEsol, but not in the LDA, so a change that undoes this can raise its permittivity. The real crystal isn't polar even when cold, because of its ions' quantum motion, which is left out here."]}, {"quantity": "the permittivity between fields of ±1 MV/cm along the most polarisable axis", "methods_and_checks": ["DFT in VASP at 0 K, in small ordered cells, from structures that the learned potential PET-MAD proposed. Each functional has its own relaxations. Of the checks against measurements that bear on such cells, r²SCAN+rVV10 passed none and missed 1, as the members' records say. A doped cell is one arrangement in one shape of cell, either of which can decide the sign of a change."]}, {"quantity": "the gap, in eV", "methods_and_checks": ["DFT in VASP at 0 K, in small ordered cells, from structures that the learned potential PET-MAD proposed. Each functional has its own relaxations, but for the hybrids and any G₀W₀, which are on the r²SCAN+rVV10 structures. Of the checks against measurements that bear on such cells, HSE06 passed 1 and missed none, as the members' records say. A doped cell is one arrangement in one shape of cell, either of which can decide the sign of a change."], "agreement": {"margin": 0.02, "all methods": {"on_each_pair's_order": {"agree": 10, "disagree": 0}}, "PBEsol against r²SCAN+rVV10": {"on_each_pair's_order": {"agree": 10, "disagree": 0}, "mean_difference": -0.318, "mean_absolute_difference_as_percent_of_the_mean_size": 12.2}, "HSE06 against r²SCAN+rVV10": {"on_each_pair's_order": {"agree": 10, "disagree": 0}, "mean_difference": 1.13, "mean_absolute_difference_as_percent_of_the_mean_size": 43.5}, "dielectric-dependent hybrid against r²SCAN+rVV10": {"on_each_pair's_order": {"agree": 10, "disagree": 0}, "mean_difference": 1.35, "mean_absolute_difference_as_percent_of_the_mean_size": 51.8}}}]}